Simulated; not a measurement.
{"formula": "SrSe", "space_group": "Fm-3m", "property": "the gap and the moments in HISS, a hybrid with two range separations", "method": {"name": "a middle-range hybrid, starting from the crystal as relaxed in r²SCAN+rVV10", "program": "dft", "run_in": "HISS", "in_general": "HISS has exact exchange only at middle range (Lucero et al., 2012). Spin–orbit coupling and zero-point motion are left out. Allowing for those, in our tests it usually beat HSE06 in main-group semiconductors above 1.5 eV (tetrahedral ones mostly within 0.3), copper and silver halides, and wide-gap ionic crystals, though there it stays too narrow. Narrower gaps were too wide, and transition-metal oxides' by up to 3 eV. The DFT code gives the levels and the moments, and our own scripts find the band edges among them.", "caveats": ["The authors of HISS fitted its three parameters partly to the band gaps of a small set of solids, and this crystal may have been among them."]}, "notes": ["The DFT code calculated the crystal as relaxed in r²SCAN+rVV10, with no atom moved, in HISS, which has exact exchange only at middle range, on PBE: at most 36%, where two electrons are 0.8 Å apart, and none where they meet or are far apart."], "structure": {"cell": {"a": 6.242}, "sites": [["Sr", "4a", 0, 0, 0], ["Se", "4b", 0.5, 0.5, 0.5]], "relaxed_in": "r²SCAN+rVV10", "starting_structure": "a measured one from the Crystallography Open Database"}, "values": {"band_gap_by_HISS_in_eV": 3.44, "excess_of_the_least_direct_gap_over_the_band_gap_by_HISS_in_eV": 0.66}, "notes_on_the_results": {"notes": ["Band gap (HISS): 3.44 eV, indirect, from Γ to X. The least direct gap is 4.10 eV, at X. r²SCAN+rVV10's own gap is 2.59 eV, and its least direct gap is 3.18 eV."]}, "run_times": {"this_calculation": ["HISS single point with band energies (2 atoms, 5×5×5 k-mesh, bands at 1 k-point): 4 s on 16 vCPUs (Intel Xeon)."]}}